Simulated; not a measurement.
{"formula": "Sr3Ag3Al2", "space_group": "Pnma", "property": "relaxed structure and formation energy", "method": {"name": "r²SCAN", "program": "dft", "known_error": "On alloys and other crystals with few anions or none in our tests, it missed measured formation enthalpies by 0.05 eV per atom and volumes by 1.5% on average. Its competing phases and elements may have used any of our builds. Put on one zero, their energies agreed within 0.13 meV per atom in nine of ten, but about one magnetic run in fifty ended in another state."}, "notes": ["A learned potential took the relaxation's first steps, and DFT finished it. No distortion of lower symmetry was looked for, except any that an order of spins or orbitals brings, so the crystal may be unstable against one.", "The hull is built from a list of measured and predicted phases of these elements, in the same method. Most of those were relaxed by a learned potential and then loosely by DFT, which in a few left the potential's cell as it was.", "In our tests the cohesive energies of 22 transition metals missed by 0.4 eV per atom on average, and a compound carries its elements' errors in proportion.", "The states at the Fermi level are averaged over about 0.1 eV.", "A label such as Sr1 counts that element's sites, in the structure's order.", "The formation energy is relative to fcc Sr (ferromagnetic in r²SCAN, unlike the real metal; the moments lower that metal by about 8 meV per Sr atom), fcc Ag and fcc Al.", "Our list of phases has no other structure of this formula, so none was compared."], "structure": {"cell": {"a": 8.358, "b": 16.027, "c": 6.553}, "sites": [["Sr", "4c", 0.1503, 0.25, 0.1231], ["Sr", "8d", 0.0138, 0.1046, 0.6411], ["Ag", "4c", 0.3035, 0.25, 0.574], ["Ag", "8d", 0.1557, 0.0397, 0.1006], ["Al", "8d", 0.1427, 0.5957, 0.8665]], "relaxed_in": "r²SCAN", "before_relaxation": {"source": "a calculated one from the Alexandria database", "space_group": "Pnma", "cell": {"a": 8.535, "b": 16.089, "c": 6.472}, "sites": [["Sr", "4c", 0.1673, 0.25, 0.1202], ["Sr", "8d", 0.028, 0.1049, 0.6382], ["Ag", "4c", 0.32, 0.25, 0.5792], ["Ag", "8d", 0.1689, 0.0392, 0.1077], ["Al", "8d", 0.1262, 0.5977, 0.8717]]}}, "values": {"formation_energy_eV_per_atom": -0.278, "energy_above_hull_meV_per_atom": 16, "cohesive_energy_eV_per_atom": 2.93, "band_gap_eV": 0.0, "states_at_fermi_level_per_eV_per_atom": 0.56, "unenhanced_sommerfeld_coefficient_mJ_per_K2_per_mol_of_atoms": 1.32, "density_g_per_cm3": 4.85, "volume_Å3_per_atom": 27.43, "magnetic_order": "none", "dimensions_of_bonding": 3, "is_polar": false, "nearest_neighbours_Å": {"Ag–Al": 2.58, "Sr–Ag": 3.17}, "neighbours": {"Sr1": "5 Ag (4 at 3.17 to 3.37 and 1 at 3.82 Å) and 4 Al (2 at 3.41 and 2 at 3.48 Å)", "Sr2": "6 Ag at 3.20 to 3.61 Å, 4 Al at 3.39 to 3.69 Å and 1 Sr at 3.84 Å", "Ag1": "2 Al at 2.86 Å (120° apart) and 7 Sr at 3.17 to 3.82 Å", "Ag2": "3 Al (1 at 2.58 and 2 at 2.66 Å), 1 Ag at 3.18 Å and 5 Sr at 3.20 to 3.61 Å", "Al": "4 Ag (1 at 2.58, 2 at 2.66 and 1 at 2.86 Å) and 5 Sr at 3.39 to 3.58 Å"}, "lowest_mixture_of_other_formulas": [{"formula": "SrAg", "space_group": "Pnma", "share_of_atoms": 0.55, "formation_energy_eV_per_atom": -0.289, "structure_is_from": "the Materials Project"}, {"formula": "SrAg2Al3", "space_group": "P6/mmm", "share_of_atoms": 0.3, "formation_energy_eV_per_atom": -0.302, "structure_is_from": "Alexandria"}, {"formula": "SrAl2", "space_group": "Imma", "share_of_atoms": 0.15, "formation_energy_eV_per_atom": -0.3, "structure_is_from": "the Materials Project"}], "energy_above_that_mixture_meV_per_atom": 16}, "notes_on_the_results": {"notes": ["No lower state came from starting with parallel spins. The first, coarse run had moments, which died in the relaxation."]}, "run_times": {"relaxation_and_ground_state": ["The learned potential PET-MAD, first guess at the structure, which DFT may not use (32 atoms): 22 s on 4 vCPUs (Intel Xeon).", "r²SCAN single point (32 atoms, 12 k-points, spin-polarised): 2.7 min on 4 vCPUs (Intel Xeon).", "r²SCAN single point, 4 runs (32 atoms): from 8 s (48 k-points, light settings) to 84 s (48 k-points, spin-polarised, light settings) on 16 vCPUs, summing to 3.0 min.", "r²SCAN relaxation (32 atoms, 48 k-points, spin-polarised, 6 steps): 3.7 min on 16 vCPUs (Intel Xeon).", "r²SCAN single point with band energies (32 atoms, 60 k-points, bands at 86 k-points): 97 s on 16 vCPUs (Intel Xeon).", "Together these used 2.4 vCPU-hours."]}}